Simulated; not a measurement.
{"formula": "BaLaPd2", "space_group": "P2_1/m", "property": "optical response and colour of a metal", "method": {"name": "r²SCAN", "program": "dft", "known_error": "In our tests on 21 metals, its reflectance near 633 nm missed the measured one by 4 percentage points in the median, but by 19 to 28 in copper, TiN and AuAl₂, and in an earlier test by 38 in VN."}, "notes": ["The spectrum is that of independent particles, without local fields or spin–orbit coupling. The free electrons' damping isn't calculated, but taken as 0.1 eV. The transitions between bands are smeared by 0.1 eV, and their lifetimes, which would smooth peaks and dips, are left out.", "A reflectance is a flat surface's at normal incidence, and the colour is that of its mirror reflection in daylight. They and ε are means over polarisations. The film is free-standing and has that mean ε, and the sunlight is AM1.5G. The sphere is far smaller than the wavelength, and a value for a range is a mean over photon energy. The dip is the lowest clear local minimum from 390 to 750 nm, and its place is only rough.", "r²SCAN misplaces the f levels of La, so the transitions from or to them are unreliable.", "The lowest plasmon is taken as the first energy at which ε₁ rises through zero with an ε₂ under 2, or under 5 if that zero is sharp. The strongest peak of energy loss can lie far higher. Over 8 eV ε₁ often grazes zero, so the plasmon can be many eV wide, and another zero could have counted. Its energy hasn't been tested against measurement."], "caution": "The crystal's structure or ground state is in some doubt; see the notes after the results.", "values": {"unscreened_plasma_energy_of_free_electrons_eV": 3.67, "least_unscreened_plasma_energy_over_polarisations_eV": 3.14, "polarisation_of_plasmon_and_onset": "in the direction in which the crystal conducts best", "lowest_plasmon_eV": 9.54, "interband_onset_eV": null, "reflectance_percent": {"450 nm": 41, "550 nm": 45, "633 nm": 48, "650 nm": 48}, "permittivity_at_633_nm": {"ε1": 1.3, "ε2": 14}, "dip_in_reflectance": {"wavelength_nm": 470, "reflectance_percent": 40}, "interband_ε2": {"0.5 eV": 31, "0.75 eV": 19, "1 eV": 14, "1.25 eV": 19, "1.5 eV": 15, "2 eV": 13, "3 eV": 12, "5 eV": 5.6}, "colour_CIELAB": {"L*": 73, "a*": 2, "b*": 4, "C*": 5}, "sunlight_absorbed_by_an_opaque_piece_percent": 50, "daylight_through_a_10_nm_film_percent": 34, "width_of_hyperbolic_range_eV": 0.0, "absorption_of_a_small_sphere_in_water_um2_per_um3": {"400 to 700 nm": 19, "700 to 1350 nm": 7.5}, "mean_interband_ε2_from_800_to_2500_nm": 18}, "structure": {"cell": {"a": 6.105, "b": 4.649, "c": 8.414, "beta": 109.17}, "sites": [["Ba", "2e", 0.2315, 0.25, 0.4308], ["La", "2e", 0.2279, 0.25, 0.9354], ["Pd", "2e", 0.6484, 0.25, 0.2504], ["Pd", "2e", 0.678, 0.25, 0.8269]], "relaxed_in": "r²SCAN", "starting_structure": "a guess, made by putting other elements into another crystal's structure, and relaxing or resizing it with learned potentials"}, "ground_state": {"method": "r²SCAN", "program": "dft", "energy_above_hull_meV_per_atom": 0, "magnetic_order": "none"}, "notes_on_the_results": {"notes": ["The free electrons' plasma energy is 3.67 eV (4.2 along b, 3.6 at 33° from a and 3.1 at 52° from c). The plasmon is given for light polarised in the direction in which the crystal conducts best. That polarisation's ε₁ first rises through zero at 0.97 eV, but with an ε₂ of 20 that is too damped to count as a plasmon. The lowest zero that is sharp, or has little loss, is the plasmon at 9.54 eV.", "Up to 8 eV, the mean ε₂ of the transitions between bands has a local peak of 19 at 1.2 eV. For light polarised in the direction in which the crystal conducts best, the ε₂ of the transitions between bands is already over 1 at 0.3 eV, the lowest energy that is looked at, so no onset is given. A clear window, in which it stays under 1 just above the plasmon, is looked for only where the plasmon lies under 5 eV.", "At 633 nm, by axis, ε is −5.0 + 12i along b, 3.8 + 15i at 38° from c and 5.1 + 15i at 19° from a. Depending on the polarisation, the reflectance runs from 44 to 56%, a contrast of 12 points.", "The absorption of a small sphere of it in water has no strong, clear peak between 0.5 and 5 eV, but rises to 89 μm² per μm³ by 5 eV. The sphere's plasmon needs ε₁ near −3.5 and a small ε₂.", "From 1.19 eV to 2.40 eV, ε₁ is negative for one polarisation and positive for another, and that is the widest of several such stretches. But to count as hyperbolic it has to be larger in size than ε₂ in both, and no such range is 0.05 eV wide. Within that stretch it comes nearest at 1.84 eV, where ε is −6.0 + 14i along b and 5.4 + 14i at 20° from a.", "The remaining notes are on the crystal's structure and ground state.", "Learned potentials relaxed some other structures of this formula and put them higher, and DFT didn't calculate them, so one may still be lower."]}, "run_times": {"this_property": ["r²SCAN single point with independent-particle optics (8 atoms, 270 k-points, 116 empty bands, k·p interpolation between the k-points): 82 min on 4 vCPUs (AMD EPYC)."]}}